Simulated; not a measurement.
{"material": "amorphous SiO₂/largely crystalline HfO₂ with an oxide layer of 50% In and 50% La, at 10.9×10¹⁴ cations/cm²", "family": "thinner and thicker dipole layers between amorphous silica and largely crystalline hafnia", "design": {"dopant": "In", "codopant": "La", "share": 50, "cations": 12}, "added_cations_1e14_per_cm2": {"In": 5.44, "La": 5.44}, "method": "Learned potentials made this structure. NEP89 quenched the two films, and PET-MAD relaxed them, and then, with every mass set to 25 u, melted the middle of the stack at 5000 K, held it at 3200 K for 4.5 ps, cooled it to 1400 K in 9 ps and then to 100 K, and relaxed it. r²SCAN at 500 eV (PAW, Γ point, dipole correction) then relaxed it for up to 12 steps, towards 0.12 eV/Å. Atoms tagged 0 stayed where the potentials put them, and those tagged 2 moved as one body. The undoped stacks' and crystalline oxides' values were calculated beforehand in the DFT code, with the same PAW files. A threshold shift is the vacuum step of a blank, which is the same stack with a layer of HfO₂, less this stack's. The blank's layer has as many cations as this one. What HSE06 adds to the blank is taken from a blank with eight. No cell was tested for whether bonds still join the silica to the hafnia.", "check_against_measurements": "At this dose the method failed its check. With La, Al and Y, mean shifts from the blank were 0.37 V off, where predicting no shift gives 0.29, though the three came out in the measured order. From the stack with no layer, which wasn't the check's zero, they were 0.20 V off. The measured values were interpolated or scaled from other doses, and the other elements and quantities are unchecked at this one. No measured shift was compared for In. Measured with La alone, in other stacks: −55 mV for each 10¹⁴/cm² (Suarez-Segovia et al., IEEE Electron Device Letters), and −0.35 V from a cap of unknown dose (Sato et al., VLSI Symposium 2008).", "limits": "There is no silicon channel, gate metal or fixed charge, and the layer was put at the interface by hand. The potentials have no explicit long-range electrostatics. PET-MAD's energies favour large dipoles more than r²SCAN's do, so it probably exaggerates differences between layers. The slab's free faces can set its gap. The melt's height is fixed by an assumed volume for each oxide, which the added thickness mostly repeats.", "note": "This is one small glass. Its step scatters from glass to glass by 0.6 to 1.2 V, depending on the layer, so only the mean of many is a prediction. A state's shares are as the DFT code divides it among the atoms, and another division would give other shares.", "zero_of_the_shifts": "The blank only adds HfO₂ to HfO₂, which should shift nothing, yet its vacuum step lies 0.41 ± 0.05 V from that of the stack with no layer, for an unknown cause. So the zero of these shifts is unsure by about that much, and those from the blank were mostly more negative than the measured ones.", "threshold_shift_of_all_cells_V": {"mean": -0.712, "standard_error": 0.066, "cells": 126, "mean_from_the_stack_with_no_layer": -0.309}, "r2SCAN": {"vacuum_step_hafnia_less_silica_eV": -0.685, "slab_gap_eV": 2.961, "highest_filled_state_shares": {"Si": 0.0, "O": 0.95, "Hf": 0.05, "In": 0.0, "La": 0.0}, "lowest_empty_state_shares": {"Si": 0.06, "O": 0.54, "Hf": 0.0, "In": 0.38, "La": 0.02}, "threshold_shift_V": -1.167, "largest_force_left_eV_per_angstrom": 0.089, "dopants": {"In": {"effective_coordination_number": 5.02, "oxygen_bond_angstrom": 2.153, "share_of_its_oxygens_on_Si": 0.38, "share_of_its_oxygens_on_Hf": 0.52}, "La": {"effective_coordination_number": 5.58, "oxygen_bond_angstrom": 2.457, "share_of_its_oxygens_on_Si": 0.68, "share_of_its_oxygens_on_Hf": 0.36}}, "Si_O_Si_bridges": 37, "oxygens_on_one_Si": 22, "O_O_bonds": 0}, "structure_from_the_learned_potentials": {"cell_angstrom": [10.5, 10.5, 31.0], "elements": "Si O O O O O O Si O Si O O Si O Si Si O O O O O O O Si O Si Si Si O Si O O Si O Si O O O Si Si O O O O O O Si Si O O O O O O Si Si O O O O O Si Si O O O O Si O Si O Si Hf O O Hf O O Hf Hf Hf O O Hf O O Hf O O O O O O Hf Hf O O Hf O O O O O O O O Hf O O Hf O O Hf Hf O O Hf O O O O O O Hf O Hf O O O Hf O O O Hf Hf Hf Hf O O O O O Hf Hf O O O O O In O O In La La O In La O O O O O O La In O O In O La La In O", "tags": "111010101010111010011001010101100011111010010110000111001101001101000001211112221112221121212212111211121112221221221211222121111212212121212222111111111111111111111111111111", "positions_angstrom": [[10.155, 2.775, 16.404], [3.268, 9.844, 11.25], [3.13, 1.17, 14.804], [4.388, 4.452, 6.285], [5.037, 7.218, 16.818], [7.135, 4.186, 6.218], [8.718, 2.141, 16.028], [8.097, 5.47, 6.594], [7.805, 3.634, 10.111], [2.338, 1.19, 6.03], [6.617, 1.365, 10.023], [5.652, 2.505, 7.663], [5.648, 6.272, 9.193], [7.075, 6.33, 10.079], [2.542, 1.896, 16.117], [0.326, 8.301, 8.654], [8.902, 8.748, 12.916], [5.387, 7.601, 8.263], [7.51, 8.94, 7.196], [2.874, 6.09, 15.64], [4.892, 6.723, 12.335], [2.685, 3.723, 7.997], [7.8, 0.941, 7.787], [0.277, 2.208, 11.04], [9.202, 10.196, 5.641], [7.743, 2.21, 10.914], [0.176, 9.542, 5.972], [3.535, 7.444, 16.266], [9.549, 5.746, 5.893], [3.074, 0.996, 11.253], [2.482, 7.256, 11.453], [5.148, 8.707, 6.001], [6.307, 1.23, 8.434], [0.181, 9.492, 7.586], [2.054, 8.775, 11.048], [7.532, 6.13, 12.85], [9.612, 8.212, 9.713], [4.279, 6.024, 9.989], [8.252, 5.102, 9.723], [5.132, 10.328, 6.257], [0.884, 1.649, 16.295], [1.743, 5.409, 6.057], [5.978, 4.854, 8.499], [10.385, 6.493, 17.166], [0.517, 6.892, 7.864], [3.339, 1.735, 9.813], [3.675, 6.165, 11.47], [0.481, 6.482, 6.29], [0.49, 7.967, 5.505], [2.345, 2.781, 5.572], [3.814, 0.568, 5.712], [2.579, 7.744, 17.573], [1.669, 8.718, 9.5], [0.108, 3.394, 12.132], [2.765, 4.144, 6.427], [6.256, 7.944, 6.932], [2.872, 3.463, 15.951], [5.58, 1.497, 20.608], [8.501, 5.274, 8.169], [7.274, 2.47, 12.42], [6.557, 0.323, 5.594], [7.849, 10.387, 6.525], [6.066, 6.503, 13.46], [1.484, 1.236, 11.596], [1.267, 0.123, 5.4], [0.904, 2.707, 9.597], [5.297, 0.058, 7.883], [2.272, 2.344, 8.743], [1.971, 1.234, 7.613], [5.749, 4.013, 7.108], [7.004, 6.656, 6.314], [10.479, 8.389, 13.223], [10.005, 2.246, 25.165], [7.81, 0.636, 22.05], [0.246, 0.656, 21.396], [9.254, 5.8, 21.551], [3.871, 9.586, 19.53], [3.607, 3.994, 25.591], [2.164, 7.493, 24.07], [4.755, 5.742, 25.158], [1.744, 4.139, 20.169], [6.613, 10.29, 15.395], [1.934, 6.038, 20.512], [10.003, 5.745, 25.173], [6.005, 5.744, 23.573], [6.047, 0.492, 25.539], [7.431, 0.047, 20.255], [7.617, 5.03, 16.182], [8.855, 7.496, 25.6], [9.6, 9.394, 17.121], [8.858, 0.501, 25.6], [10.23, 3.584, 17.82], [8.856, 3.993, 25.595], [4.754, 9.24, 25.163], [2.659, 7.616, 19.657], [0.754, 9.238, 23.588], [5.22, 4.143, 21.225], [6.751, 3.244, 20.114], [5.609, 5.18, 14.291], [0.798, 3.996, 25.538], [4.402, 7.411, 22.265], [8.21, 1.925, 19.731], [6.913, 4.8, 18.935], [3.282, 9.242, 23.776], [10.057, 7.505, 21.937], [6.11, 9.085, 20.675], [1.336, 5.165, 16.631], [8.534, 2.246, 23.776], [0.798, 0.495, 25.538], [7.42, 7.495, 24.066], [5.639, 2.548, 18.151], [3.606, 7.493, 25.59], [10.006, 9.244, 25.175], [5.583, 6.164, 21.399], [8.533, 9.247, 23.789], [3.279, 5.743, 23.774], [9.469, 8.023, 18.604], [0.761, 2.244, 23.582], [2.565, 3.797, 21.99], [8.978, 9.311, 20.07], [0.753, 5.748, 23.586], [3.285, 2.242, 23.781], [6.048, 4.0, 25.538], [4.063, 2.455, 21.78], [3.607, 0.491, 25.594], [4.352, 9.309, 21.706], [4.67, 6.842, 19.631], [6.229, 10.487, 18.321], [3.097, 1.005, 17.361], [7.421, 0.496, 24.072], [2.322, 8.631, 21.418], [8.532, 5.746, 23.785], [6.046, 7.49, 25.534], [0.342, 9.224, 21.313], [7.418, 3.996, 24.066], [4.356, 1.038, 18.94], [4.754, 2.243, 25.17], [0.854, 8.632, 19.301], [6.008, 2.25, 23.588], [7.421, 6.792, 21.731], [0.797, 7.495, 25.548], [6.008, 9.239, 23.581], [2.169, 3.993, 24.065], [2.17, 0.492, 24.067], [7.883, 3.924, 21.803], [0.934, 9.134, 12.145], [3.161, 2.405, 19.922], [3.451, 0.559, 22.1], [7.621, 7.716, 17.805], [9.466, 2.21, 21.655], [9.501, 5.574, 10.637], [2.236, 4.691, 18.265], [8.748, 5.139, 17.887], [5.436, 4.725, 16.922], [4.79, 9.994, 14.032], [9.291, 6.204, 19.608], [6.793, 1.406, 16.677], [1.262, 9.588, 16.632], [4.144, 1.463, 12.345], [0.06, 3.996, 15.376], [6.12, 7.941, 14.181], [3.34, 8.75, 15.327], [5.905, 2.776, 15.282], [2.889, 4.851, 12.02], [8.106, 8.523, 15.465], [0.788, 5.26, 11.85], [10.411, 4.012, 20.971], [0.024, 6.773, 12.935], [5.767, 8.332, 18.569], [9.281, 1.574, 10.837], [7.933, 3.876, 14.185], [4.126, 3.273, 13.808], [8.641, 7.384, 11.38], [0.196, 8.786, 14.749]]}, "structure_after_r2SCAN": {"cell_angstrom": [10.5, 10.5, 31.0], "elements": "Si O O O O O O Si O Si O O Si O Si Si O O O O O O O Si O Si Si Si O Si O O Si O Si O O O Si Si O O O O O O Si Si O O O O O O Si Si O O O O O Si Si O O O O Si O Si O Si Hf O O Hf O O Hf Hf Hf O O Hf O O Hf O O O O O O Hf Hf O O Hf O O O O O O O O Hf O O Hf O O Hf Hf O O Hf O O O O O O Hf O Hf O O O Hf O O O Hf Hf Hf Hf O O O O O Hf Hf O O O O O In O O In La La O In La O O O O O O La In O O In O La La In O", "tags": "111010101010111010011001010101100011111010010110000111001101001101000001211112221112221121212212111211121112221221221211222121111212212121212222111111111111111111111111111111", "positions_angstrom": [[10.3, 3.067, 16.264], [3.277, 9.886, 11.192], [3.293, 1.412, 14.751], [4.388, 4.452, 6.285], [5.186, 7.528, 16.738], [7.135, 4.186, 6.218], [8.853, 2.43, 15.938], [8.097, 5.47, 6.594], [7.844, 3.684, 10.123], [2.338, 1.19, 6.03], [6.64, 1.401, 10.02], [5.652, 2.505, 7.663], [5.67, 6.274, 9.198], [7.106, 6.363, 10.044], [2.68, 2.171, 16.033], [0.326, 8.301, 8.654], [8.94, 8.858, 12.89], [5.387, 7.601, 8.263], [7.51, 8.94, 7.196], [3.009, 6.384, 15.608], [4.896, 6.951, 12.31], [2.685, 3.723, 7.997], [7.8, 0.941, 7.787], [0.288, 2.251, 11.047], [9.202, 10.196, 5.641], [7.746, 2.27, 10.929], [0.176, 9.542, 5.972], [3.672, 7.74, 16.208], [9.549, 5.746, 5.893], [3.092, 1.033, 11.238], [2.47, 7.291, 11.398], [5.148, 8.707, 6.001], [6.307, 1.23, 8.434], [0.181, 9.492, 7.586], [2.066, 8.818, 10.999], [7.536, 6.256, 12.741], [9.605, 8.255, 9.692], [4.329, 6.015, 10.034], [8.297, 5.152, 9.736], [5.132, 10.328, 6.257], [1.02, 1.933, 16.169], [1.743, 5.409, 6.057], [5.978, 4.854, 8.499], [10.544, 6.794, 17.072], [0.517, 6.892, 7.864], [3.356, 1.755, 9.792], [3.709, 6.261, 11.494], [0.481, 6.482, 6.29], [0.49, 7.967, 5.505], [2.345, 2.781, 5.572], [3.814, 0.568, 5.712], [2.753, 8.1, 17.515], [1.684, 8.729, 9.454], [0.119, 3.463, 12.11], [2.765, 4.144, 6.427], [6.256, 7.944, 6.932], [3.026, 3.729, 15.831], [5.738, 1.821, 20.517], [8.501, 5.274, 8.169], [7.233, 2.566, 12.416], [6.557, 0.323, 5.594], [7.849, 10.387, 6.525], [6.107, 6.696, 13.393], [1.517, 1.306, 11.611], [1.267, 0.123, 5.4], [0.901, 2.702, 9.584], [5.297, 0.058, 7.883], [2.272, 2.344, 8.743], [1.971, 1.234, 7.613], [5.749, 4.013, 7.108], [7.004, 6.656, 6.314], [10.511, 8.498, 13.198], [10.186, 2.6, 25.066], [7.962, 0.991, 21.948], [0.399, 0.996, 21.301], [9.435, 6.12, 21.453], [4.04, 9.898, 19.463], [3.788, 4.348, 25.492], [2.345, 7.847, 23.971], [4.936, 6.096, 25.059], [1.916, 4.449, 20.077], [6.757, 10.52, 15.336], [2.057, 6.351, 20.407], [10.184, 6.099, 25.074], [6.186, 6.098, 23.474], [6.228, 0.846, 25.44], [7.585, 0.375, 20.164], [7.761, 5.407, 16.019], [9.036, 7.85, 25.501], [9.722, 9.658, 17.064], [9.039, 0.856, 25.5], [10.392, 3.901, 17.664], [9.037, 4.347, 25.496], [4.934, 9.594, 25.064], [2.81, 7.928, 19.586], [0.935, 9.592, 23.489], [5.401, 4.472, 21.127], [6.898, 3.562, 19.982], [5.651, 5.389, 14.235], [0.979, 4.35, 25.439], [4.593, 7.762, 22.189], [8.362, 2.253, 19.609], [7.061, 5.089, 18.77], [3.463, 9.596, 23.677], [10.211, 7.843, 21.824], [6.277, 9.417, 20.595], [1.463, 5.44, 16.535], [8.715, 2.6, 23.677], [0.979, 0.849, 25.439], [7.601, 7.849, 23.967], [5.763, 2.845, 18.068], [3.787, 7.847, 25.491], [10.186, 9.598, 25.076], [5.752, 6.492, 21.325], [8.714, 9.601, 23.69], [3.46, 6.097, 23.675], [9.614, 8.328, 18.584], [0.942, 2.598, 23.483], [2.759, 4.154, 21.895], [9.136, 9.648, 20.008], [0.934, 6.102, 23.487], [3.466, 2.596, 23.682], [6.228, 4.354, 25.439], [4.239, 2.795, 21.693], [3.788, 0.845, 25.495], [4.517, 9.65, 21.632], [4.812, 7.144, 19.562], [6.374, 10.797, 18.24], [3.204, 1.311, 17.308], [7.602, 0.85, 23.972], [2.485, 8.939, 21.35], [8.713, 6.1, 23.686], [6.227, 7.844, 25.435], [0.51, 9.564, 21.236], [7.599, 4.35, 23.967], [4.49, 1.354, 18.863], [4.934, 2.597, 25.071], [1.004, 8.94, 19.225], [6.188, 2.604, 23.489], [7.591, 7.11, 21.612], [0.978, 7.849, 25.449], [6.189, 9.593, 23.482], [2.35, 4.347, 23.966], [2.351, 0.846, 23.968], [8.055, 4.26, 21.686], [0.935, 9.195, 12.065], [3.324, 2.738, 19.839], [3.601, 0.902, 22.003], [7.758, 8.006, 17.782], [9.609, 2.546, 21.533], [9.551, 5.639, 10.636], [2.383, 4.989, 18.16], [8.892, 5.462, 17.748], [5.551, 5.014, 16.803], [4.958, 10.188, 13.977], [9.438, 6.478, 19.506], [6.946, 1.654, 16.608], [1.37, 9.861, 16.54], [4.202, 1.505, 12.28], [0.186, 4.27, 15.21], [6.244, 8.132, 14.096], [3.448, 9.009, 15.228], [6.087, 3.033, 15.231], [2.956, 4.952, 12.103], [8.211, 8.702, 15.468], [0.82, 5.329, 11.921], [10.588, 4.331, 20.882], [0.038, 6.868, 12.954], [5.898, 8.639, 18.508], [9.282, 1.619, 10.881], [8.042, 4.092, 14.119], [4.315, 3.392, 13.698], [8.677, 7.472, 11.368], [0.275, 8.945, 14.696]]}, "run_times": ["melt and quench of 2 cells with the learned potential PET-MAD, 64 runs (174 atoms): 2,218 to 4,965 s each on 4 vCPUs (AMD EPYC, Intel Xeon).", "r²SCAN relaxation, 128 runs (174 atoms): 149 to 1,180 s each on 16 vCPUs (AMD EPYC, Intel Xeon).", "HSE06 single point, 4 runs (174 atoms): 470 to 795 s each on 16 vCPUs (AMD EPYC, Intel Xeon)."]}